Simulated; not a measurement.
{"formula": "LaScZrIr2", "space_group": "I-4m2", "property": "Mössbauer parameters", "of": {"nucleus": "193Ir"}, "method": {"name": "r²SCAN", "program": "dft", "known_error": "These runs use's own PAW data, which differ from the ground state's."}, "notes": ["Spin–orbit coupling is left out, which can move the gradients at and beside Ir. In our tests it moved some heavy elements' by next to nothing, and Bi's in Bi₂Se₃ by over half."], "values": {"sites": {"Ir": {"isomer_shift_mm_per_s": 2.58, "quadrupole_splitting_mm_per_s": -4.09, "Vzz_1e21_V_per_m2": -26.5, "asymmetry": 0.01, "Vzz_axis": "along c (towards a neighbouring Ir)"}}}, "structure": {"cell": {"a": 4.419, "c": 11.492}, "sites": [["La", "2a", 0, 0, 0], ["Sc", "2c", 0, 0.5, 0.25], ["Zr", "2d", 0, 0.5, 0.75], ["Ir", "4e", 0, 0, 0.3858]], "relaxed_in": "r²SCAN", "starting_structure": "a calculated one from the Alexandria database"}, "ground_state": {"method": "r²SCAN", "program": "dft", "energy_above_hull_meV_per_atom": 49, "magnetic_order": "none"}, "notes_on_the_results": {"notes": ["The parameters are for atoms at rest. Velocities are for the γ ray of 73 keV. The splitting has the sign of eQVzz, for the ground level's tabulated quadrupole moment Q of +751 mb (Stone, IAEA, INDC(NDS)-0833, 2021).", "By Löwdin's projections in the DFT code, Ir's d orbitals hold 8.08 electrons, and dxy + dx²−y² − (dxz + dyz)/2 − dz² is +0.07, with z along the axis of Vzz. These counts move charge from anions to cations, so they compare only between sites with like neighbours, and to about 0.03 electron. A positive imbalance makes Vzz more positive, but uneven p orbitals, which aren't counted, often outweigh it.", "The isomer shift is against Ir metal, from the density at the nucleus by a straight line that is fitted to the measured shifts of 7 sites. So few sites make the known error itself unsure, and five of them are complex ions, which we calculated in salts of our own choice."]}, "run_times": {"this_property": ["r²SCAN single point with electric field gradients (5 atoms, 4,000 k-points): 1.9 min on 4 vCPUs (Intel Xeon).", "r²SCAN single point with electric field gradients on a coarser k-mesh as a check (5 atoms, 1,600 k-points): 38 s on 4 vCPUs (Intel Xeon).", "r²SCAN single point (5 atoms, 864 k-points): 30 s on 4 vCPUs (AMD EPYC).", "Together these used 12 vCPU-minutes."]}}